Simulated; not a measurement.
{"formula": "RbCO2N5", "space_group": "Cc", "property": "effective masses", "method": {"name": "r²SCAN without spin–orbit coupling or phonons, as the bare bands' conductivity masses, averaged over each edge's carriers at 300 K", "program": "The DFT code and BoltzTraP2 26.3.1"}, "notes": ["A carrier's mass is the harmonic mean over directions.", "The distance to the next band is the least at one k-point, among the states within 0.1 eV of the edge.", "A density-of-states mass gives the effective density of states at 300 K, and can lie under the conductivity mass where a band isn't parabolic.", "Values are capped at 50 mₑ. A heavier mass is only rough, and the interpolation's noise can make it far too light.", "Coordinates of k are in the reciprocal axes of the conventional cell.", "The remaining notes are on the crystal's structure and ground state.", "The gap in r²SCAN is typically 20 to 30% too narrow, by our tests."], "caution": "Some of these results are doubtful; see the notes after them.", "structure": {"cell": {"a": 12.038, "b": 5.159, "c": 8.805, "beta": 93.95}, "sites": [["Rb", "4a", 0, 0.0562, 0], ["C", "4a", 0.2489, 0.263, 0.7807], ["O", "4a", 0.2253, 0.0967, 0.4252], ["O", "4a", 0.3926, 0.0491, 0.9061], ["N", "4a", 0.1396, 0.4981, 0.1514], ["N", "4a", 0.1413, 0.2935, 0.7396], ["N", "4a", 0.2429, 0.4096, 0.1416], ["N", "4a", 0.2911, 0.0585, 0.8769], ["N", "4a", 0.314, 0.4417, 0.7235]], "relaxed_in": "r²SCAN", "starting_structure": "a measured one from the Crystallography Open Database"}, "values": {"electron_mass_mₑ": 17, "electron_masses_by_direction_mₑ": {"along c": 6.5, "along b": "over 50", "normal to the bc plane": "over 50"}, "electron_density_of_states_mass_mₑ": 18, "effective_density_of_conduction_states_at_300_K_per_cm3": 2e+21, "conduction_bottom_at": "zone-boundary point k = (1, 0, 0)", "distance_to_the_next_conduction_band_eV": 0.0, "hole_mass_mₑ": 40, "hole_masses_by_direction_mₑ": {"along c": 22, "along b": "over 50", "normal to the bc plane": "over 50"}, "hole_density_of_states_mass_mₑ": 27, "effective_density_of_valence_states_at_300_K_per_cm3": 3.6e+21, "valence_top_at": "near k = (1, 0.31, 0)", "distance_to_the_next_valence_band_eV": 0.0}, "ground_state": {"method": "r²SCAN", "program": "dft", "energy_above_hull_meV_per_atom": 626, "magnetic_order": "none"}, "notes_on_the_results": {"notes": ["Electrons, whose edge lies at the zone-boundary point k = (1, 0, 0): 6.49 mₑ along c, 71 along b and 110 normal to the bc plane, with a harmonic mean of 16.9. Their density-of-states mass, with all bands and valleys, is 18.4 mₑ. At the edge's own wavevector, the next band lies 0.21 eV higher. Among the states within 0.1 eV of the edge, that vertical distance falls to zero.", "The valence band comes within 0.02 eV of its top at the zone-boundary point k = (1, 0, 0) too.", "Holes, whose edge lies at a point near k = (1, 0.31, 0): 22.3 mₑ along c, 64 along b and 71 normal to the bc plane, with a harmonic mean of 40.2. Their band comes within 0.02 eV of that edge at the zone-boundary point k = (1, 0, 0), where the gap counts as direct. Their density-of-states mass, with all bands and valleys, is 27.3 mₑ. At the edge's own wavevector, the next band lies 0.10 eV lower. Among the states within 0.1 eV of the edge, that vertical distance falls to zero."], "on_the_method": {"known_error": "We have no test on bands as narrow as its electrons' and holes', whose masses depend strongly on the functional, and whose real carriers often hop as small polarons."}}, "run_times": {"this_property": ["r²SCAN single point with band energies, 5 runs (18 atoms, 30 k-points): from 10 s (bands at 58 k-points) to 37 s (bands at 320 k-points) on 16 vCPUs (AMD EPYC), summing to 1.8 min.", "r²SCAN single point with band energies (18 atoms, 30 k-points, bands at 1 k-point): 7 s on 4 vCPUs (AMD EPYC).", "BoltzTraP2, band interpolation and Boltzmann transport (18 atoms, 8 bands, 360 irreducible k-points): 8 s on 4 vCPUs (AMD EPYC).", "Together these used 30 vCPU-minutes."]}}